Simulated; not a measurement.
{"formula": "Nb6MnGa", "space_group": "Pm-3", "property": "electron–phonon coupling and superconductivity", "method": {"name": "An attempt at harmonic phonons and their coupling to the electrons by linear response in r²SCAN, without spin–orbit coupling, and then at the isotropic Eliashberg equations, with an assumed μ* of 0.13, the conventional value (arXiv:cond-mat/9604124), which we take at the phonons' root mean square energy", "program": "dft", "known_error": "In our tests on 39 superconductors it gave 0.3 to 5.5 times the measured transition temperature, and typically 1.3 times, on 20 its λ was typically 1.5 times the value inferred from experiment, and a few metals that hardly superconduct, or don't, got transitions of up to 12 K."}, "notes": ["The remaining notes are on the crystal's structure and ground state.", "r²SCAN can give a metal moments that are too large, or that the real one lacks, and can choose the wrong order."], "caution": "Some of these results are doubtful; see the notes after them.", "values": {"electron_phonon_coupling_lambda": null, "superconducting_temperature_K": null}, "structure": {"cell": {"a": 5.159}, "sites": [["Nb", "6f", 0.2452, 0, 0.5], ["Mn", "1a", 0, 0, 0], ["Ga", "1b", 0.5, 0.5, 0.5]], "relaxed_in": "r²SCAN", "starting_structure": "a calculated one from the Alexandria database"}, "ground_state": {"method": "r²SCAN", "program": "dft", "energy_above_hull_meV_per_atom": 0, "magnetic_order": "ferrimagnetic"}, "notes_on_the_results": {"notes": ["No value is given. The ground state has moments, which a run in PBEsol didn't keep, and this calculation is of the crystal without them.", "The run's numbers follow all the same. They may be far off.", "The DFT code relaxed the crystal again in r²SCAN, where its volume is 2.8% smaller. Linear response gave its harmonic phonons and their coupling to the electrons, on a mesh that stands for a supercell 15 Å wide. The electrons' smearing of 0.4 eV, with which the phonons were calculated, can hide a weak charge-density wave. For the sums over the Fermi surface, the phonons and their coupling were interpolated onto a much denser mesh.", "Coupling: λ = 0.39, with 0.53 states per eV per atom at r²SCAN's Fermi level. The density of states is averaged over much less than 0.1 eV, and a mean over that range differs from it. The phonons that couple have a logarithmic mean of 19.7 meV and a root mean square of 21.6 meV, so λ⟨ω²⟩ = 182 meV². That product goes inversely as the mass of the atoms that move, so it weighs light atoms most, and compares the strength of scattering only between crystals of like masses. The highest phonon is 35.8 meV.", "Phonons under 20.3 meV give half of λ. By wavevector, the 47% of the zone that couples most strongly gives half. The three lowest of the 24 branches give 17%. By the atoms that move, Nb gives 0.31, Mn gives 0.04 and Ga gives 0.04.", "Transition: the isotropic Eliashberg equations give 0.30 K with an assumed repulsion of μ* = 0.13 at the phonons' root mean square energy, 0.76 K with 0.10 and none down to 0.1 K with 0.16. McMillan's formula gives 0.34 K, and Allen and Dynes's 0.34 K.", "The anisotropic equations, which let the gap vary over the Fermi surface as it can in a clean crystal, and follow the density of states away from the Fermi level, give 0.34 K. At a quarter of that temperature, the middle 90% of the states at the Fermi level have gaps of 0.036 to 0.066 meV, a spread of 62% of their mean. With a transition under 1 K, that spread is unsure, and isn't among the values.", "The coupling makes the electrons 1 + λ = 1.39 times as heavy, and with that their heat capacity over the temperature is γ = 13.96 mJ/(mol K²) per formula unit. The bands alone give a plasma energy of E = 3.7 eV and a Fermi speed of v = 0.40 × 10⁶ m/s, in the mean over directions. Without defects, the London penetration depth is then ħc√(1 + λ)/E = 63 nm. Mitrović's fit gives a superconducting gap of Δ = 0.0457 meV for the isotropic transition, and so a coherence length of ħv/(πΔ(1 + λ)) = 1330 nm.", "With an eighth of the points on the mesh for the Fermi surface, λ comes out within 1%, and the transition within 0.1 K. The full mesh's density of states is within 3% of the converged one. The phonons' own mesh wasn't refined. The phonons were calculated directly at none of the wavevectors that would double the primitive cell, so an instability there could be missed."]}, "run_times": {"this_property": ["r²SCAN single point, 2 runs (8 atoms): 6 s (5×5×5 k-mesh) and 8 s (686 k-points) on 4 vCPUs (Intel Xeon).", "r²SCAN relaxation (8 atoms, 250 k-points, 6 steps): 14 s on 4 vCPUs (Intel Xeon).", "r²SCAN DFPT electron–phonon coupling with its ground state, Boltzmann resistivity and Eliashberg equations (8 atoms, 6×6×6 k-mesh, 3×3×3 q-mesh, 16×16×16 fine k- and q-mesh): 7.1 min on 60 vCPUs (Intel Xeon).", "Together these used 7.1 vCPU-hours."]}}